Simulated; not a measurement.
{"formula": "Sr2PdPt3Ga4", "space_group": "P-4m2", "property": "plasma frequency and Fermi velocity", "method": {"name": "r²SCAN", "program": "The DFT code and BoltzTraP2 26.3.1", "known_error": "In our tests on 28 metals, its plasma frequencies missed the measured ones by 13% in the median and were mostly too high, most of all in the magnets Fe and FeSn, at 1.7 and 2.6 times the measured."}, "notes": ["BoltzTraP2 interpolated the bands from 270 irreducible k-points. The sums over the Fermi surface are at 300 K, without spin–orbit coupling. The plasma frequency is Drude's, unscreened. All electrons are taken to have one mean free path λ, which isn't calculated. Correlations that make electrons heavier are left out."], "values": {"plasma_frequency_eV": 4.4, "rms_fermi_velocity_1e5_m_per_s": 5.69, "resistivity_times_mean_free_path_1e-16_ohm_m2": 15.3, "lowest_plasma_frequency_eV": 3.09, "highest_plasma_frequency_eV": 4.92, "resistivity_times_mean_free_path_along_best_axis_1e-16_ohm_m2": 11.9, "resistivity_times_mean_free_path_along_worst_axis_1e-16_ohm_m2": 35.2}, "structure": {"cell": {"a": 4.427, "c": 10.097}, "sites": [["Sr", "2g", 0, 0.5, 0.2472], ["Pd", "1a", 0, 0, 0], ["Pt", "1b", 0.5, 0.5, 0], ["Pt", "2g", 0, 0.5, 0.6283], ["Ga", "1c", 0.5, 0.5, 0.5], ["Ga", "1d", 0, 0, 0.5], ["Ga", "2g", 0, 0.5, 0.8779]], "relaxed_in": "r²SCAN", "starting_structure": "a calculated one from the Alexandria database"}, "ground_state": {"method": "r²SCAN", "program": "dft", "energy_above_hull_meV_per_atom": 0, "magnetic_order": "none"}, "notes_on_the_results": {"notes": ["The plasma frequency is 4.92 eV in the ab plane and 3.09 along c, with a root mean square of 4.40. On their own k-mesh, these sums have 0.45 states per eV and atom at the Fermi level.", "The resistivity times λ is 11.9 × 10⁻¹⁶ Ω m² in the ab plane and 35.2 along c, with a harmonic mean of 15.3."]}, "run_times": {"this_property": ["r²SCAN single point with band energies (10 atoms, 256 k-points, bands at 50 k-points): 27 s on 4 vCPUs (AMD EPYC).", "r²SCAN single point with band energies, 4 runs (10 atoms, 256 k-points): from 18 s (bands at 115 k-points) to 33 s (bands at 320 k-points) on 16 vCPUs (AMD EPYC), summing to 94 s.", "BoltzTraP2, band interpolation and Boltzmann transport, 3 runs (10 atoms, 10 bands): from 4 s (50 irreducible k-points) to 5 s (270 irreducible k-points) on 4 vCPUs (AMD EPYC), summing to 13 s.", "Together these used 28 vCPU-minutes."]}}